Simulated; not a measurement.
{"formula": "Sr4CrMoO8", "space_group": "C2/m", "property": "band gap", "method": {"name": "HSE06, without phonons or spin–orbit coupling", "program": "dft", "known_error": "In our tests on 44 magnetic insulators of 3d metals, HSE06 missed the measured gap, mostly an edge of absorption, by 0.7 eV on average, and was usually too wide."}, "notes": ["Those differ slightly, which adds to the error of any difference between the runs, and can by itself fail a check.", "Whether the gap is direct is judged in the zone of the magnetic cell, which is twice as large as the crystal's primitive cell and folds its bands.", "An atomic sphere holds only a third to three quarters of a 4d or 5d ion's spin.", "The remaining notes are on the crystal's structure and ground state.", "The gap in r²SCAN+U may be too narrow, but a U on Mo or W can also open a gap in a crystal that is really a metal.", "r²SCAN+U can choose the wrong magnetic order, or give one to a crystal that really has none."], "caution": "Some of these results are doubtful; see the notes after them.", "values": {"band_gap_eV": 1.76, "gap_type": "direct", "least_direct_gap_eV": 1.76, "sizes_of_the_largest_moments_within_atomic_spheres_μB": {"Cr": 2.35, "Mo": 0.48}}, "structure": {"cell": {"a": 5.483, "b": 12.734, "c": 5.48, "beta": 91.37}, "sites": [["Sr", "4g", 0, 0.3512, 0], ["Sr", "4h", 0, 0.1462, 0.5], ["Cr", "2a", 0, 0, 0], ["Mo", "2d", 0, 0.5, 0.5], ["O", "4g", 0, 0.1596, 0], ["O", "4h", 0, 0.3394, 0.5], ["O", "4i", 0.247, 0, 0.7503], ["O", "4i", 0.255, 0, 0.2534]], "relaxed_in": "r²SCAN+U (U = 1 eV on Cr and 2.7 eV on Mo)", "starting_structure": "a guess, made by putting other elements into another crystal's structure, and relaxing or resizing it with learned potentials"}, "ground_state": {"method": "r²SCAN+U", "program": "dft", "energy_above_hull_meV_per_atom": 0, "band_gap_eV": 1.33, "magnetic_order": "antiferromagnetic"}, "notes_on_the_results": {"notes": ["HSE06 can hold up moments and open a false gap in a compound of a 4d or 5d metal that is really a metal, as many ruthenates and molybdates are."]}, "run_times": {"this_property": ["HSE06 single point with band energies (28 atoms, 18 k-points, bands at 7 k-points, spin-polarised): 78 s on 16 vCPUs (AMD EPYC).", "PBEsol+U single point, 2 runs (28 atoms, 12 k-points, spin-polarised): 14 to 17 s each on 4 vCPUs (AMD EPYC).", "PBEsol+U search for the lowest filling of the orbitals (28 atoms, 12 k-points, spin-polarised, light settings): 1.8 min on 4 vCPUs (AMD EPYC).", "HSE06 single point with band energies (28 atoms, 18 k-points, bands at 7 k-points, spin-polarised): 8.8 min on 16 vCPUs (AMD EPYC).", "Together these used 2.9 vCPU-hours."]}}